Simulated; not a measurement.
{"formula": "BaIr4Se8", "space_group": "C2/m", "property": "elastic stiffness", "method": {"name": "r²SCAN, from the stresses under strains of about 1% with the atoms relaxed, at 0 K", "program": "dft", "known_error": "In our tests of r²SCAN on semiconductors and insulators without moments, the bulk modulus was typically 6% from the measured one (167 crystals), and the shear modulus 4%, mostly too high (57)."}, "notes": ["The constants are the independent ones, in Voigt's notation, with x along a and y in the plane of a and b.", "The first three moduli are a polycrystal's, as Hill's means of Reuss's and Voigt's bounds, and they give the sound speeds and the Debye temperature. The hydrostatic bulk modulus is a single crystal's, in the limit of zero pressure. The minimum conductivity is Cahill's estimate of what vibrations alone would carry in the same solid fully disordered, at high temperature, and isn't the crystal's.", "An elastically stable crystal can still have unstable vibrations.", "The values leave out spin–orbit coupling."], "structure": {"cell": {"a": 16.099, "b": 3.817, "c": 11.593, "beta": 128.46}, "sites": [["Ba", "2a", 0, 0, 0], ["Ir", "4i", 0.1333, 0, 0.4651], ["Ir", "4i", 0.3343, 0, 0.1792], ["Se", "4i", 0.0477, 0, 0.7639], ["Se", "4i", 0.2966, 0, 0.932], ["Se", "4i", 0.3341, 0, 0.6503], ["Se", "4i", 0.3936, 0, 0.4283]], "relaxed_in": "r²SCAN", "starting_structure": "a calculated one from the Alexandria database"}, "values": {"bulk_modulus_GPa": 98.0, "shear_modulus_GPa": 50.0, "young_modulus_GPa": 128, "poisson_ratio": 0.28, "elastically_stable": true, "elastic_constants_GPa": {"C11": 138, "C12": 70.8, "C13": 68.8, "C22": 198, "C23": 56.0, "C33": 161, "C44": 46.4, "C55": 59.2, "C66": 51.3, "C15": 3.4, "C25": 8.3, "C35": -3.6, "C46": 11.0}, "density_g_per_cm3": 9.16, "hydrostatic_bulk_modulus_GPa": 97.3, "bulk_modulus_bounds_GPa": [97.3, 98.7], "shear_modulus_bounds_GPa": [48.5, 51.5], "universal_anisotropy_index": 0.33, "bulk_over_shear_modulus": 1.96, "young_moduli_along_x_y_z_GPa": [96.0, 158, 124], "linear_compressibilities_along_x_y_z_per_TPa": [4.2, 2.57, 3.51], "longitudinal_sound_speed_km_per_s": 4.24, "transverse_sound_speed_km_per_s": 2.34, "mean_sound_speed_km_per_s": 2.6, "debye_temperature_K": 279, "minimum_lattice_thermal_conductivity_W_per_m_K": 0.64}, "ground_state": {"method": "r²SCAN", "program": "dft", "energy_above_hull_meV_per_atom": 0, "magnetic_order": "none"}, "notes_on_the_results": {"notes": ["The remaining notes are on the crystal's structure and ground state.", "At its size, the gap in r²SCAN is typically 20 to 40% too narrow, by our tests, and can be under half the real one."]}, "run_times": {"this_property": ["r²SCAN relaxation in a fixed cell for the elastic constants, 9 runs (13 atoms, 81 k-points): from 11 s (4 steps) to 38 s (5 steps) on 16 vCPUs, summing to 3.1 min."]}}